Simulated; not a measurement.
{"formula": "Ba4Cr2NbS9", "space_group": "P321", "property": "band gap", "method": {"name": "HSE06, without phonons or spin–orbit coupling", "program": "dft", "known_error": "In our tests on 44 magnetic insulators of 3d metals, HSE06 missed the measured gap, mostly an edge of absorption, by 0.7 eV on average, and was usually too wide."}, "notes": ["The least direct gap is taken within one spin.", "HSE06 can open a false gap in a magnetic chalcogenide, pnictide or intermetallic compound of V, Cr, Fe, Co or Ni that is really a metal, or make a real gap far too wide: in one of our tests three times the measured one.", "The remaining notes are on the crystal's structure and ground state.", "r²SCAN can choose the wrong magnetic order, or give one to a crystal that really has none."], "caution": "The crystal's structure or ground state is in some doubt; see the notes after the results.", "structure": {"cell": {"a": 11.971, "c": 9.377}, "sites": [["Ba", "3e", 0.3782, 0, 0], ["Ba", "3f", 0.3168, 0, 0.5], ["Ba", "6g", 0.0444, 0.7072, 0.2433], ["Cr", "2c", 0, 0, 0.3336], ["Cr", "2d", "1/3", "2/3", 0.101], ["Cr", "2d", "1/3", "2/3", 0.4356], ["Nb", "1a", 0, 0, 0], ["Nb", "2d", "1/3", "2/3", 0.7554], ["S", "3f", 0.8444, 0, 0.5], ["S", "6g", 0.014, 0.1648, 0.8234], ["S", "6g", 0.1643, 0.5196, 0.2671], ["S", "6g", 0.188, 0.6889, 0.5878], ["S", "6g", 0.1872, 0.6877, 0.9416]], "relaxed_in": "r²SCAN", "starting_structure": "a guess, made by putting other elements into another crystal's structure, and relaxing or resizing it with learned potentials"}, "values": {"band_gap_eV": 1.35, "gap_type": "indirect", "valence_top_at": "A", "conduction_bottom_at": "K", "least_direct_gap_eV": 1.66, "least_direct_gap_at": "L"}, "ground_state": {"method": "r²SCAN", "program": "dft", "energy_above_hull_meV_per_atom": 0, "band_gap_eV": 0.57, "magnetic_order": "ferrimagnetic", "kind_of_order_is_decided_in_this_method": false}, "notes_on_the_results": {"notes": ["Both edges belong to the minority spin.", "The remaining notes are on the crystal's structure and ground state.", "The magnetic order is undecided, since the lowest states are too close to rank with confidence."]}, "run_times": {"this_property": ["HSE06 single point with band energies (48 atoms, 9 k-points, bands at 2 k-points, spin-polarised): 2.6 min on 32 vCPUs (AMD EPYC)."]}}